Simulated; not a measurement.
{"title": "SiH₂Cl₂(g) → SiH₂Cl* + Cl*, at the two atoms of one dimer (bare Si and bare Sn) on otherwise H-covered Si(001)-2×1", "sort": "dissociative adsorption", "process": "epitaxy on Si from the vapour, or its doping, pretreatment or contamination", "equation": "SiH₂Cl₂(g) → SiH₂Cl* + Cl*", "surface": "H-covered Si(001)-2×1: rows of dimers, eight to a cell. Each dangling bond bears H, except at the reacting site. The site is the two atoms of one dimer (Si and Sn), which are bare. What it costs to uncover a site isn't counted. In the equation, * marks a group on the surface.", "molecules": ["dichlorosilane"], "series": [{"series": "dissociative adsorption, as the site's atoms change (reaction: SiH₂Cl₂(g) → SiH₂Cl* + Cl*; crystal: Si; face: (001)-2×1; cover of the other sites: H; site: the two atoms of one dimer)", "what_changes": "the site's atoms", "here": "at the two atoms of one dimer (bare Si and bare Sn)"}, {"series": "dissociative adsorption, as the reaction changes (crystal: Si; face: (001)-2×1; cover of the other sites: H; at the two atoms of one dimer (bare Si and bare Sn))", "what_changes": "the reaction", "here": "SiH₂Cl₂(g) → SiH₂Cl* + Cl*"}], "method": {"slab": "The slab has 7 atomic layers, and was built at the bulk's r²SCAN+rVV10 lattice constants. Its lowest two layers are held, as is the underside's ending of H. The top's reconstruction and cover were chosen, and weren't tested against others. For this record DFT relaxed all but the 64 held atoms of the slab's 158 (SnSi₁₁₁H₄₆), in a periodic cell of 15.37 by 15.37 Å at 90° (2.36 nm²) that is 27.5 Å high.", "dft": "Plane-wave PAW DFT in our DFT code, with a cutoff of 510 eV (around which the plane waves fade out), the single k-point (0.25, 0.25), Gaussian smearing of 0.02 eV and a dipole correction. Each gas is one molecule in a box, at the same cutoff. Structures were converged on r²SCAN+rVV10's own forces, to 0.03 eV/Å unless a doubt says otherwise, by our optimiser, in which a learned potential only chooses the next point. Each energy is then a single point with a search for lower electronic states, magnetic ones included. The values in HSE06-D3(BJ), rev-vdW-DF2 and RPBE are such single points on r²SCAN+rVV10's structures, and not those methods' own minima or saddles. RPBE has no dispersion term, so can put a state that dispersion binds, as it does a large adsorbed molecule, far too high.", "search": "Paths were searched with the potential PET-MAD (PET-MAD-S 1.6, learned from r²SCAN without spin), with D3(BJ) added. From 2 choices of reacting atoms it relaxed 109 poses with the bonds half made, tried to climb from 19 of them to saddles, and drove the bonds from 10 other starts, and found 8 paths, repeats included. The choices were of these sorts: SiH₂Cl goes to the Si atom and Cl to the Sn atom; SiH₂Cl goes to the Sn atom and Cl to the Si atom. 3 of the lowest paths were then tried in DFT. The record gives one that runs downhill from the gas if there is one, and otherwise the lowest, preferring those without side reactions. Each saddle has a negative curvature in DFT, and was followed down on both sides. A lower path, or another reaction altogether, may exist. Any barrier between the gas and the path's start wasn't searched for in DFT.", "clusters": "A value “on a cluster” is the slab's in HSE06-D3(BJ), plus the named method's less HSE06-D3(BJ)'s on H14Cl2Si9Sn, which is cut from each structure around the reacting atoms, with H on its 12 cut bonds. A gas is its own cluster. Those runs are our DFT code's, all-electron and scalar-relativistic, with the functionals in x2c-TZVPPall with added diffuse functions, and with no counterpoise correction. Whatever the cluster leaves out, such as most of a molecule's binding by dispersion, stays the hybrid's. As a test of the cut, the change from r²SCAN+rVV10 to HSE06-D3(BJ) in the barrier differs by 0.02 eV between cluster and slab, or 5% of that value.", "zero_point_terms": "They are harmonic, from the vibrations of 11 atoms at and around the reacting bonds, with all the others held. Each is for r²SCAN+rVV10's own states, and needn't suit a method whose value is between others.", "warnings": "The optimiser's points go through the program's interface for dynamics, which can warn of a trajectory's energy whenever the search jumps to an unrelated structure. A real change of electronic state at a given structure shows against its single point, and is then listed as a doubt."}, "known_errors": ["This sort of step missed our check against measurements. Against 3 measured activation energies of hydrides' and HCl's sticking on Si(001) and Ge(001), with zero-point terms added and the lowest of our mechanisms for each, r²SCAN+rVV10 was off by 0.33 eV on average (98% of their mean size), and too low in each. On the same structures the error was 0.26 eV (77%) in HSE06-D3(BJ), 0.21 eV (62%) in rev-vdW-DF2, 0.19 eV (57%) in RPBE. An apparent activation energy of sticking is only a rough measure of the saddle's energy from the gas.", "In 94 random steps of this kind, a second search with two to four times the tries found a path more than 0.1 eV lower, or one with no barrier, in 6, where barriers averaged 1.0 eV. Six slower ones hadn't ended, and neither search can find a mechanism that wasn't among its routes.", "On our structures, mostly of non-metals, VASP's single points repeated 133 of r²SCAN+rVV10's barriers to 0.008 eV on average (1% of their mean size), and 159 reaction energies to 0.012 eV (1%). A finer k-mesh moved such values by under 0.01 eV on average (under 1%), and by 0.17 eV at most.", "Energies are electronic ones, extrapolated to no smearing, with no zero-point, thermal or entropy terms and no spin–orbit coupling. They hold for this slab and coverage, and the slab's size wasn't varied for this case."], "doubts": ["Some of these results are doubtful; see the notes after them."], "reacting_bonds": {"site_and_mechanism": "SiH₂Cl goes to the Sn atom and Cl to the Si atom", "bonds_to_form": ["Si159–Sn12", "Cl160–Si11"], "bonds_to_break": ["Si159–Cl160"]}, "outcome": "One saddle was found on the path.", "values": [{"quantity": "barrier", "definition": "The energy of the saddle less that of the path's start.", "eV": {"r²SCAN+rVV10": 0.37, "HSE06-D3(BJ)": 0.4, "rev-vdW-DF2": 0.45, "RPBE": 0.44, "ωB97M-V on a cluster": 0.51}, "agreement": "The slab's 3 methods with dispersion span 0.08 eV, or 22% of r²SCAN+rVV10's value.", "zero_point_term_to_add_eV": {"r²SCAN+rVV10": -0.02}}, {"quantity": "saddle's energy from the gas", "definition": "The energy of the saddle less that of the reactants apart. It's negative where the saddle lies below the gas's level.", "eV": {"r²SCAN+rVV10": -0.06, "HSE06-D3(BJ)": -0.14, "rev-vdW-DF2": 0.03, "RPBE": 0.55, "ωB97M-V on a cluster": -0.04}, "agreement": "The slab's 3 methods with dispersion lie on both sides of zero, and span 0.17 eV. RPBE, without dispersion, has the opposite sign to r²SCAN+rVV10.", "zero_point_term_to_add_eV": {"r²SCAN+rVV10": -0.01}}, {"quantity": "reverse barrier", "definition": "The energy of the saddle less that of the path's end.", "eV": {"r²SCAN+rVV10": 1.75, "HSE06-D3(BJ)": 1.84, "rev-vdW-DF2": 1.61, "RPBE": 1.62, "ωB97M-V on a cluster": 1.91}, "agreement": "The slab's 3 methods with dispersion span 0.23 eV, or 13% of r²SCAN+rVV10's value.", "zero_point_term_to_add_eV": {"r²SCAN+rVV10": -0.02}}, {"quantity": "largest rise", "definition": "Each method's own largest rise from one state to a later one, between the reactants and the products, among the states that it calculated. In r²SCAN+rVV10 it's from the path's start to the saddle.", "eV": {"r²SCAN+rVV10": 0.37, "HSE06-D3(BJ)": 0.4, "rev-vdW-DF2": 0.45, "RPBE": 0.55, "ωB97M-V on a cluster": 0.51}, "agreement": "The slab's 3 methods with dispersion span 0.08 eV, or 22% of r²SCAN+rVV10's value.", "zero_point_term_to_add_eV": {"r²SCAN+rVV10": -0.02}}, {"quantity": "adsorption energy", "definition": "The energy of the path's start less that of the reactants apart. It's negative where the gas binds, before it reacts. Only places near the reacting sites were searched.", "eV": {"r²SCAN+rVV10": -0.43, "HSE06-D3(BJ)": -0.54, "rev-vdW-DF2": -0.41, "RPBE": 0.11, "ωB97M-V on a cluster": -0.55}, "agreement": "The slab's 3 methods with dispersion agree on the sign, and span 0.13 eV, or 30% of r²SCAN+rVV10's value. RPBE, without dispersion, has the opposite sign to r²SCAN+rVV10.", "zero_point_term_to_add_eV": {"r²SCAN+rVV10": 0.01}}, {"quantity": "reaction energy", "definition": "The energy of the path's end less that of the reactants apart. It's negative where the step releases energy. The product is the minimum in which this path ends, and may not be the lowest.", "eV": {"r²SCAN+rVV10": -1.82, "HSE06-D3(BJ)": -1.98, "rev-vdW-DF2": -1.58, "RPBE": -1.06, "ωB97M-V on a cluster": -1.95}, "agreement": "The slab's 3 methods with dispersion agree on the sign, and span 0.40 eV, or 22% of r²SCAN+rVV10's value. RPBE, without dispersion, has the same sign as r²SCAN+rVV10.", "zero_point_term_to_add_eV": {"r²SCAN+rVV10": 0.01}}], "rate_constants": {"about": "log₁₀ of rates in s⁻¹ over one saddle at one site, by harmonic transition-state theory. Each takes its method's energies, and r²SCAN+rVV10's quantum vibrations of the atoms that the zero-point terms cover, with those under 50 cm⁻¹ raised to that. The spread is that of the methods with dispersion. It isn't the whole error, since tunnelling, other paths, anharmonic motion and the other atoms' entropy are left out. None is given where a barrier is too low for the theory, or from a molecule that the method binds by under 3kT. They haven't been checked against measurements, and aren't rates of growth or etching.", "tables": [{"of": "From the gas over the saddle. It's for a free site and an ideal gas at 1 Torr, and holds while adsorbed molecules mostly desorb again. None is given where they would mostly fill the site.", "rates": [{"celsius": 400, "log10_per_second": {"r²SCAN+rVV10": 1.2, "HSE06-D3(BJ)": 1.8, "rev-vdW-DF2": 0.5, "RPBE": -3.3, "ωB97M-V on a cluster": 1.1}, "spread_in_decades": 1.3}, {"celsius": 600, "log10_per_second": {"r²SCAN+rVV10": 1.3, "HSE06-D3(BJ)": 1.8, "rev-vdW-DF2": 0.8, "RPBE": -2.2, "ωB97M-V on a cluster": 1.2}, "spread_in_decades": 1.0}, {"celsius": 800, "log10_per_second": {"r²SCAN+rVV10": 1.4, "HSE06-D3(BJ)": 1.8, "rev-vdW-DF2": 1.0, "RPBE": -1.4, "ωB97M-V on a cluster": 1.3}, "spread_in_decades": 0.8}, {"celsius": 1000, "log10_per_second": {"r²SCAN+rVV10": 1.5, "HSE06-D3(BJ)": 1.8, "rev-vdW-DF2": 1.2, "RPBE": -0.9, "ωB97M-V on a cluster": 1.5}, "spread_in_decades": 0.6}]}, {"of": "From the path's start over the saddle. The molecule can desorb instead, so this doesn't rank gases by how readily they react.", "rates": [{"celsius": 400, "log10_per_second": {"r²SCAN+rVV10": 9.3, "HSE06-D3(BJ)": 9.0, "rev-vdW-DF2": 8.7, "RPBE": null, "ωB97M-V on a cluster": 8.2}, "spread_in_decades": 1.1}, {"celsius": 600, "log10_per_second": {"r²SCAN+rVV10": 9.9, "HSE06-D3(BJ)": 9.7, "rev-vdW-DF2": 9.4, "RPBE": null, "ωB97M-V on a cluster": 9.1}, "spread_in_decades": 0.8}, {"celsius": 800, "log10_per_second": {"r²SCAN+rVV10": 10.3, "HSE06-D3(BJ)": 10.1, "rev-vdW-DF2": 9.9, "RPBE": null, "ωB97M-V on a cluster": 9.6}, "spread_in_decades": 0.7}, {"celsius": 1000, "log10_per_second": {"r²SCAN+rVV10": 10.5, "HSE06-D3(BJ)": 10.4, "rev-vdW-DF2": 10.2, "RPBE": null, "ωB97M-V on a cluster": 10.0}, "spread_in_decades": 0.5}]}, {"of": "Backwards from the path's end over the saddle.", "rates": [{"celsius": 400, "log10_per_second": {"r²SCAN+rVV10": -0.7, "HSE06-D3(BJ)": -1.4, "rev-vdW-DF2": 0.3, "RPBE": 0.3, "ωB97M-V on a cluster": -1.9}, "spread_in_decades": 2.2}, {"celsius": 600, "log10_per_second": {"r²SCAN+rVV10": 2.3, "HSE06-D3(BJ)": 1.8, "rev-vdW-DF2": 3.1, "RPBE": 3.1, "ωB97M-V on a cluster": 1.4}, "spread_in_decades": 1.7}, {"celsius": 800, "log10_per_second": {"r²SCAN+rVV10": 4.1, "HSE06-D3(BJ)": 3.7, "rev-vdW-DF2": 4.8, "RPBE": 4.8, "ωB97M-V on a cluster": 3.4}, "spread_in_decades": 1.4}, {"celsius": 1000, "log10_per_second": {"r²SCAN+rVV10": 5.4, "HSE06-D3(BJ)": 5.1, "rev-vdW-DF2": 6.0, "RPBE": 6.0, "ωB97M-V on a cluster": 4.8}, "spread_in_decades": 1.2}]}]}, "states": {"about": "All of these are r²SCAN+rVV10's, unless a key names another method. An atom's number is its place in the cell, and a bonded neighbour is any atom within about 1.3 times the sum of the covalent radii, which at a saddle can be a mere contact. Energies count from the surface before the step, with any arriving gas far away. An imaginary wavenumber is from DFT's curvature along a direction that the optimiser's model gave, so its size is a lower limit. Stiff vibrations are the harmonic ones above 1300 cm⁻¹, of the atoms around the reacting bonds alone. Bader's charges are left out where their basins were doubtful, and on a slab with covalent bonds between like atoms, where their signs can mislead. Löwdin's are on another scale, and are too positive by the electrons that their orbitals miss, as their mean shows. A slab's gap and edges are those of the whole thin slab at its k-points, surface states and underside included, so they aren't the material's own. Those points omit Γ, so they can overstate even the slab's gap, and serve only to compare states. Where a molecule has no bound empty level, its LUMO is a state of its box. The dipole is the whole cell's, and is positive where its positive end is on top.", "in_order": [{"state": "the surface before the step", "is": "a minimum", "bonded_neighbours_Å": {"Si11": "Si23 2.32, Si27 2.32, Sn12 2.64", "Sn12": "Si11 2.64, Si24 2.66, Si28 2.66"}, "loewdin_charges_e": {"Si11": 0.2, "Sn12": 0.0, "mean of all atoms": 0.04}, "gap_eV": {"r²SCAN+rVV10": 1.15, "HSE06-D3(BJ)": 1.57}, "band_edges_from_the_vacuum_eV": {"r²SCAN+rVV10": {"highest_filled": -5.27, "lowest_empty": -4.11}, "HSE06-D3(BJ)": {"highest_filled": -5.46, "lowest_empty": -3.9}}, "dipole_e_Å": 0.16}, {"state": "the arriving gas", "is": "a molecule of SiH₂Cl₂", "lengths_Å": {"Si159–Cl160": 2.04}, "stiff_vibrations_per_cm": [2268, 2280], "bonded_neighbours_Å": {"Si159": "H162 1.47, H163 1.47, Cl160 2.04, Cl161 2.04", "Cl160": "Si159 2.04"}, "loewdin_charges_e": {"Si159": 0.97, "Cl160": -0.24, "mean of all atoms": 0.07}, "homo_lumo_gap_eV": {"r²SCAN+rVV10": 7.38, "HSE06-D3(BJ)": 8.03}}, {"state": "the path's start", "is": "a minimum", "energy_eV": -0.43, "lengths_Å": {"Si159–Sn12": 3.84, "Cl160–Si11": 2.63, "Si159–Cl160": 2.1}, "stiff_vibrations_per_cm": [2284, 2314], "bonded_neighbours_Å": {"Si11": "Si23 2.33, Si27 2.33, Cl160 2.63, Sn12 2.69", "Sn12": "Si24 2.65, Si28 2.65, Si11 2.69", "Si159": "H162 1.47, H163 1.47, Cl161 2.03, Cl160 2.10", "Cl160": "Si159 2.10, Si11 2.63"}, "loewdin_charges_e": {"Si11": 0.19, "Sn12": -0.07, "Si159": 0.94, "Cl160": -0.12, "mean of all atoms": 0.04}, "gap_eV": {"r²SCAN+rVV10": 1.59, "HSE06-D3(BJ)": 2.02}, "dipole_e_Å": 0.46}, {"state": "the saddle", "is": "a saddle", "energy_eV": -0.06, "lengths_Å": {"Si159–Sn12": 2.93, "Cl160–Si11": 2.25, "Si159–Cl160": 2.36}, "angles_deg": {"Cl160–Si159–Sn12": 81, "Si159–Cl160–Si11": 105}, "imaginary_wavenumber_per_cm": 134, "stiff_vibrations_per_cm": [2213, 2265], "bonded_neighbours_Å": {"Si11": "Cl160 2.25, Si23 2.33, Si27 2.33, Sn12 2.60", "Sn12": "Si24 2.60, Si28 2.60, Si11 2.60, Si159 2.93", "Si159": "H162 1.47, H163 1.47, Cl161 2.11, Cl160 2.36, Sn12 2.93", "Cl160": "Si11 2.25, Si159 2.36"}, "loewdin_charges_e": {"Si11": 0.22, "Sn12": 0.0, "Si159": 0.76, "Cl160": -0.09, "mean of all atoms": 0.04}, "gap_eV": {"r²SCAN+rVV10": 1.92, "HSE06-D3(BJ)": 2.35}, "dipole_e_Å": -0.01}, {"state": "the path's end", "is": "a minimum", "energy_eV": -1.82, "lengths_Å": {"Si159–Sn12": 2.57, "Cl160–Si11": 2.08, "Si159–Cl160": 4.56}, "stiff_vibrations_per_cm": [2208, 2225], "bonded_neighbours_Å": {"Si11": "Cl160 2.08, Si27 2.35, Si23 2.35, Sn12 2.64", "Sn12": "Si159 2.57, Si28 2.57, Si24 2.57, Si11 2.64", "Si159": "H163 1.48, H162 1.48, Cl161 2.06, Sn12 2.57", "Cl160": "Si11 2.08"}, "loewdin_charges_e": {"Si11": 0.34, "Sn12": 0.12, "Si159": 0.61, "Cl160": -0.24, "mean of all atoms": 0.04}, "gap_eV": {"r²SCAN+rVV10": 1.98, "HSE06-D3(BJ)": 2.44}, "dipole_e_Å": 0.03}]}, "structures": {"about": "Positions in Å of the reacting groups and the atoms that hold them, with the vacuum along +z. The slab is periodic in its plane, so two bonded atoms may be printed a cell apart. The minima and saddles are r²SCAN+rVV10's.", "the path's start": "Si11 8.57 7.69 14.76; Sn12 11.12 7.69 15.62; Si23 7.78 5.74 13.75; Si24 11.44 5.78 13.81; Si27 7.78 9.64 13.74; Si28 11.44 9.60 13.81; Si159 8.48 8.11 18.36; Cl160 7.03 7.70 16.89; Cl161 7.45 8.44 20.09; H162 9.31 6.91 18.49; H163 9.17 9.33 17.94", "the saddle": "Si11 8.42 7.69 14.82; Sn12 10.95 7.69 15.40; Si23 7.76 5.72 13.76; Si24 11.46 5.71 13.79; Si27 7.76 9.65 13.76; Si28 11.46 9.66 13.79; Si159 9.93 7.75 18.15; Cl160 7.87 7.68 17.01; Cl161 8.76 7.72 19.90; H162 10.70 6.51 18.39; H163 10.53 9.09 18.27", "the path's end": "Si11 8.23 7.69 15.01; Sn12 10.85 7.69 15.25; Si23 7.78 5.75 13.77; Si24 11.45 5.68 13.76; Si27 7.78 9.63 13.76; Si28 11.46 9.70 13.77; Si159 11.68 7.47 17.67; Cl160 7.21 7.70 16.83; Cl161 10.48 6.09 18.61; H162 13.07 6.96 17.70; H163 11.61 8.75 18.42"}, "notes_on_the_results": {"doubts": ["One of the potential's lowest adsorbed complexes reacted as DFT relaxed it, by this step or another, so there may be a way with no barrier, or a deeper well before the saddle."]}, "run_times": ["relaxations with the learned potential PET-MAD and D3(BJ) (158 atoms): 67 s on 8 vCPUs (Intel Xeon).", "r²SCAN+rVV10 relaxation in our DFT code, with the learned potential PET-MAD choosing the steps, 6 runs (158 to 163 atoms): 66 to 507 s each on 16 vCPUs (AMD EPYC, Intel Xeon).", "r²SCAN+rVV10 single point in our DFT code, with a search for lower electronic states, 9 runs (158 to 163 atoms): 133 to 313 s each on 16 vCPUs (AMD EPYC, Intel Xeon).", "search for the step's paths with the learned potential PET-MAD and D3(BJ) (163 atoms): 4,583 s on 16 vCPUs (AMD EPYC).", "r²SCAN+rVV10 relaxation of a molecule in our DFT code, with the learned potential PET-MAD choosing the steps (5 atoms): 17 s on 8 vCPUs (AMD EPYC).", "r²SCAN+rVV10 single point of a molecule in our DFT code, with a search for lower electronic states (5 atoms): 21 s on 8 vCPUs (AMD EPYC).", "r²SCAN+rVV10 search for saddles and their ends in our DFT code, with the learned potential PET-MAD choosing the steps (163 atoms): 2,591 s on 16 vCPUs (Intel Xeon).", "rev-vdW-DF2 single point of a molecule in our DFT code, with a search for lower electronic states (5 atoms): 11 s on 8 vCPUs (AMD EPYC).", "RPBE single point of a molecule in our DFT code, with a search for lower electronic states (5 atoms): 7 s on 8 vCPUs (AMD EPYC).", "HSE06-D3(BJ) single point of a molecule in our DFT code, with a search for lower electronic states (5 atoms): 16 s on 8 vCPUs (AMD EPYC).", "rev-vdW-DF2 single point in our DFT code, with a search for lower electronic states (158 atoms): 85 s on 16 vCPUs (AMD EPYC).", "RPBE single point in our DFT code, with a search for lower electronic states (158 atoms): 87 s on 16 vCPUs (Intel Xeon).", "HSE06-D3(BJ) single point in our DFT code, with a search for lower electronic states (158 atoms): 27 s on one H200.", "rev-vdW-DF2 single points on 3 structures in our DFT code, with a search for lower electronic states (163 atoms): 385 s on 16 vCPUs (AMD EPYC).", "RPBE single points on 3 structures in our DFT code, with a search for lower electronic states (163 atoms): 342 s on 16 vCPUs (Intel Xeon).", "HSE06-D3(BJ) single points on 3 structures in our DFT code, with a search for lower electronic states (163 atoms): 71 s on one H200.", "r²SCAN+rVV10 force constants by finite differences in our DFT code, 4 runs (158 to 163 atoms): 571 to 1,334 s each on 16 vCPUs (AMD EPYC).", "r²SCAN+rVV10 force constants by finite differences in our DFT code (5 atoms): 58 s on 8 vCPUs (AMD EPYC).", "single points of a molecule or a capped cluster in HSE06-D3(BJ), ωB97M-V, r²SCAN+rVV10, in a triple-zeta basis, in our DFT code, 5 runs (5 to 26 atoms): 3 to 68 s each on 8 vCPUs (AMD EPYC)."]}